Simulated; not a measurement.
{"formula": "Pd4Cu5Au2", "space_group": "C2/m", "property": "electric field gradients and quadrupole couplings", "method": {"name": "r²SCAN", "program": "our DFT code", "known_error": "These runs use's own PAW data, which differ from the ground state's."}, "notes": ["The gradients are for atoms at rest. Vzz is the tensor's principal value of largest size. A coupling is the size of eQVzz/h, for the isotope's tabulated quadrupole moment Q (Stone, IAEA, INDC(NDS)-0833, 2021). A site's number counts its element's sites in the structure's order.", "Spin–orbit coupling is left out, which can move the gradients at and beside Au. In our tests it moved some heavy elements' by next to nothing, and Bi's in Bi₂Se₃ by over half."], "caution": "Some of these results are doubtful; see the notes after them.", "values": {"sites": {"Pd1": {"Vzz_1e21_V_per_m2": -0.36, "asymmetry": 0.5, "isotope": "105Pd", "quadrupole_coupling_size_MHz": 5.7, "highest_NQR_line_MHz": 1.64}, "Pd2": {"Vzz_1e21_V_per_m2": 2.75, "asymmetry": 0.57, "isotope": "105Pd", "quadrupole_coupling_size_MHz": 43.9, "highest_NQR_line_MHz": 12.5}, "Cu1": {"Vzz_1e21_V_per_m2": -1.46, "asymmetry": 0.9, "isotope": "63Cu", "quadrupole_coupling_size_MHz": 7.75, "highest_NQR_line_MHz": 4.37}, "Cu2": {"Vzz_1e21_V_per_m2": 0.83, "asymmetry": 0.5, "isotope": "63Cu", "quadrupole_coupling_size_MHz": 4.39, "highest_NQR_line_MHz": 2.29}, "Cu3": {"Vzz_1e21_V_per_m2": 1.09, "asymmetry": 0.26, "isotope": "63Cu", "quadrupole_coupling_size_MHz": 5.8, "highest_NQR_line_MHz": 2.93}, "Au": {"Vzz_1e21_V_per_m2": -5.24, "asymmetry": 0.38, "Vzz_axis": "along c", "isotope": "197Au", "quadrupole_coupling_size_MHz": 69.3, "highest_NQR_line_MHz": 35.5}}}, "structure": {"cell": {"a": 13.482, "b": 3.877, "c": 6.165, "beta": 108.15}, "sites": [["Pd", "4i", 0.1776, 0, 0.9077], ["Pd", "4i", 0.3665, 0, 0.8234], ["Cu", "2a", 0, 0, 0], ["Cu", "4i", 0.273, 0, 0.3568], ["Cu", "4i", 0.4534, 0, 0.2737], ["Au", "4i", 0.0932, 0, 0.4496]], "relaxed_in": "r²SCAN", "starting_structure": "a calculated one from the Alexandria database"}, "ground_state": {"method": "r²SCAN", "program": "our DFT code", "energy_above_hull_meV_per_atom": 37, "magnetic_order": "none"}, "notes_on_the_results": {"notes": ["At Au, a coarser mesh of k-points changes the gradient by 6%.", "By Löwdin's projections in our DFT code, Au's d orbitals hold 9.74 electrons, and dxy + dx²−y² − (dxz + dyz)/2 − dz² is +0.01, with z along the axis of Vzz. These counts move charge from anions to cations, so they compare only between sites with like neighbours, and to about 0.03 electron. A positive imbalance makes Vzz more positive, but uneven p orbitals, which aren't counted, often outweigh it.", "The gradient at Pd1 and Pd2 is what is left of large parts that cancel. In our repeats of gradients over 0.3 × 10²¹ V/m² that passed our other checks, our DFT code's and VASP's sizes differed by over a quarter at 3 of 36 sites of Pd.", "The gradient at Au is less sure than the known error says. Those of linear gold(I) were 11 to 38% too small, and those of square-planar gold(III) up to 1.9 mm/s off, most of all where the measured one is near zero.", "At Pd1, Pd2, Cu1, Cu2 and Cu3, a coarser mesh of k-points may change the gradient by up to a quarter, or by 0.04 × 10²¹ V/m² where it is small.", "Where the asymmetry is near 1, Vzz's sign and axis say little."]}, "run_times": {"this_property": ["Our DFT code, r²SCAN single point with electric field gradients (11 atoms, 1,280 k-points): 72 s on 16 vCPUs (Intel Xeon).", "Our DFT code, r²SCAN single point with electric field gradients on a coarser k-mesh as a check (11 atoms, 640 k-points): 83 s on 4 vCPUs (Intel Xeon).", "Our DFT code, r²SCAN single point (11 atoms, 640 k-points): 28 s on 16 vCPUs (AMD EPYC).", "Together these used 32 vCPU-minutes."]}}